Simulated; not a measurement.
{"property": "core-level binding energies and their shifts (XPS)", "surface": "hydroxylated monoclinic HfO₂(-111), with 2.3 terminal OH and 2.3 bridging OH per nm²", "species": "What this step leaves on the surface.", "step": "Later ligand exchange, on hydroxylated monoclinic HfO₂(-111), with 2.3 terminal OH and 2.3 bridging OH per nm²: first HfBr₄ binds at O–H and loses Br as HBr; and in this step the grafted group loses Br as HBr to another O–H", "equation": "O–H* + O–HfBr₃* → (O)₂HfBr₂* + HBr", "notation": "A star marks what is bound to the surface. The atoms before a grafted atom count the surface's hydrogens that its ligands have taken, and it may be bonded to more.", "molecules": ["HfBr₄, hafnium tetrabromide", "HBr, hydrogen bromide"], "structure_from": "r²SCAN+rVV10 in our DFT code relaxed it, after a search with a learned potential. In that functional the step's energy is +1.91 eV, where a negative one is downhill. That doesn't show that the step occurs, and the product may have lower forms.", "series": ["Core levels after a step on several surfaces: first HfBr₄ binds at X–H and loses Br as HBr; and in this step the grafted group loses Br as HBr to another X–H, changing the surface", "Core levels after a step on hydroxylated monoclinic HfO₂(-111), with 2.3 terminal OH and 2.3 bridging OH per nm²: first HfL₄ binds at O–H and loses L as HL; and in this step the grafted group loses L as HL to another O–H, changing the ligand L", "Core levels after a step on hydroxylated monoclinic HfO₂(-111), with 2.3 terminal OH and 2.3 bridging OH per nm²: HfBr₄ loses one Br after another, the first as it arrives from the gas, changing the number of ligands already lost"], "slab": "The slab was cut from the bulk crystal, with 3 trilayers, of which the lowest is held. Water was split on it, at places that were sought with the learned potential PET-MAD and ranked in r²SCAN+rVV10. Its back has the same ending, which is held too. Here its cell has 78 O, 37 Hf, 10 H and 2 Br in all, on 1.31 nm², which makes 0.76 of the added species per nm². A terminal OH can lean over to bridge two Hf at almost no change of energy, so an adsorbate can move it. On the like face of ZrO₂ every OH is bridging.", "definition": "A binding energy is the energy that takes one electron out of that atom's core shell, with the other electrons relaxed and the nuclei held, as in the main line of an X-ray photoelectron spectrum (XPS). It counts from the clean face's vacuum level, with the substrate's own lines held where they are on the clean face, as spectra are aligned in practice. A measured spectrum counts from the sample's Fermi level, and so lies several eV lower, so it's the distances between the lines here, the substrate's included, that compare with one. A shift is this line less the other, so that a positive one is a higher binding energy. Its initial-state part is the change in the depth of the shell's Kohn–Sham level without a hole, and its final-state part is the rest, which is negative where the hole is better screened. Satellites, multiplets and vibrations are left out.", "method": "Plane-wave PAW DFT in VASP 6.6.1, in r²SCAN, HSE06 and PBEsol, all on that one structure, with a cutoff of 450 eV, real-space projectors, Gaussian smearing of 0.05 eV, the Γ point, and the Coulomb kernel cut off across the vacuum. The PAW files are O, Hf_sv_GW, H and Br_GW. Each energy is the difference of two self-consistent total energies, with and without the hole (ΔSCF). The hole is spherical and has no spin, and the rest of the core is frozen. The runs have no spin. The electron leaves the slab. Our own classical correction turns the thin slab, with a hole in every cell, into a thick solid with one hole. It treats the hole as a charge in a layered dielectric (after Komsa and Pasquarello, Phys. Rev. Lett. 110, 095505, 2013), whose permittivity is the slab's own answer to a field in r²SCAN. With a hole the bands' fillings are held, with few or no empty bands, so VASP's warnings of too few bands and of their order are expected. The energy is minimised until a step gains under 3 meV, or for at most 16 steps (twice, if those still gain over 30), in PBEsol from the ground state's orbitals, and then in each other functional from the last one's. That aims at the state which grows out of the ground state, though where the hole pulls an empty level down, electrons can drift into it. Charges are Bader's, from critic2, and count the hole's own. They're only a rough guide to a shift, since a hole makes its atom's basin swell, and the border between two atoms of one element moves easily. So a species' gain of Bader electrons overstates what the hole draws from the slab, most of all where its atom is bonded to the surface. A bond here is a distance within about 0.4 Å of the sum of two covalent radii.", "scale": "The calculation gives only differences, so each functional is made to match one measured line of each element, which no shift depends on: Hf 4f7/2 at 14.2 eV from the Fermi level in hafnium (as given by the X-Ray Data Booklet), with HSE06 made to match r²SCAN on HfCl4 gas instead; Br 3d5/2 at 77.36 eV in HBr gas (as given by Beach, 1985); O 1s at 539.9 eV in H2O gas (as given by Ozaki et al., 2016). ", "known_errors": "Our lab check was on OH, water and small molecules on oxides, half of them on TiO₂. r²SCAN missed 14 measured shifts between two lines of one element in one sample by 0.30 eV on average, or 11% of their mean size (HSE06 by 0.31 eV and PBEsol by 0.29 eV), and by 1.1 at most, and had the right sign in 14 of the 14 of 0.2 eV or more. It missed 4 distances between lines of unlike elements by 0.34 eV on average, or 0.16% (HSE06 by 0.26 eV and PBEsol by 0.53 eV), and by 0.5 at most. That met our own marks. It had no case like this one, with such a species on this sort of substrate, so these values' errors may be larger. A transition metal's own line in a compound is less sure: r²SCAN missed 6 measured shifts of Ti, Cr, Fe and Co between gases by 0.45 eV on average, or 18% (HSE06 by 0.30 eV). The scale of Hf is set in a metallic crystal, and carries over to other materials less well. On such scales r²SCAN's binding energies of gases were off from measurements by -0.1 to +0.1 eV for Sn, -1.2 to -0.3 eV for Ti, -1.1 to -0.3 eV for Cr, +0.3 to +0.4 eV for Fe and +0.2 to +0.9 eV for Co (at most 0.3%), and no other element was tested. A distance between such a line and another element's has that error too, and shifts between like compounds should be surer. On the molecules by which we chose the PAW files, r²SCAN's shifts differed on average from those of all-electron PySCF, whose whole core relaxes, by 0.04 eV for Hf (2%; 3 molecules; 0.25 eV in the final-state part alone), 0.08 eV for Br (3%; 4 molecules; 0.01 eV in the final-state part alone) and 0.03 eV for O (2%; 8 molecules; 0.05 eV in the final-state part alone). In tests on a few insulators and semiconductors, a line moved by 0.03 eV on average and 0.16 at most with the holes twice as far apart, at the same coverage (21 holes, in PBEsol); by 0.03 eV on average and 0.10 at most with a thicker slab (9 holes, in PBEsol); by 0.01 eV on average and 0.08 at most with a finer k-mesh (15 holes, in PBEsol); by 0.03 eV on average and 0.13 at most with a cutoff of 600 eV and exact projectors (9 holes, in r²SCAN). Between our thin slabs of one compound, the distance of the substrate's own lines from each other varies by up to about 0.4 eV (0.7 in SrTiO₃). No shift of a surface species from a free molecule was checked against measurements, and such a one also has the error of the face's vacuum level. The lines are for this coverage, and include the field of the species in the other cells. In three PBEsol tests outside metals, a quarter of the coverage moved a line by 0.14 to 0.37 eV, or 14 to 27% of the species' change to the vacuum level. A line also depends on its structure: bonds 0.02 Å shorter moved one molecule's Hf 4f by 0.22 eV.", "doubts_on_the_structure": ["Each line's atom is described by its bonds in the structure that was used."], "substrate": {"about": "Its own lines are of a hole on one atom near the clean slab's middle, which is only 5 Å under its outermost atoms, moved by their initial-state shifts to the mean of that element's atoms there.", "binding_energy_eV": {"Hf 4f7/2": {"r²SCAN": 21.33, "HSE06": 21.31, "PBEsol": 20.97}, "O 1s": {"r²SCAN": 535.2, "HSE06": 535.2, "PBEsol": 535.35}}, "standard_deviation_of_those_atoms'_levels_in_r²SCAN_eV": {"Hf": 0.05, "O": 0.21}, "electronic_permittivity_in_the_slab's_middle_in_r²SCAN": 4.5, "change_of_the_vacuum_level_from_the_clean_face's_in_r²SCAN_eV": 0.88}, "lines": [{"line": "Hf 4f7/2", "atom": "Hf1", "which_is": "Hf in Br2Hf, bonded to 2 Br, and to 3 O of the surface", "atoms_like_it_with_itself": 1, "bond_lengths_ang": {"Br": [2.5, 2.72], "surface O": [1.88, 2.02, 2.13]}, "height_over_the_clean_face's_outermost_heavy_atom_ang": 0.5, "binding_energy_eV": {"r²SCAN": 21.24, "HSE06": 21.23, "PBEsol": 20.89}, "shifts": [{"from": "the substrate's own line", "eV": {"r²SCAN": -0.09, "HSE06": -0.08, "PBEsol": -0.08}, "initial-state_part_in_r²SCAN_eV": -0.17, "final-state_part_in_r²SCAN_eV": 0.08}, {"from": "free HfBr4's Hf bonded to 4 Br", "eV": {"r²SCAN": -2.64, "HSE06": -2.65, "PBEsol": -2.6}, "initial-state_part_in_r²SCAN_eV": -1.84, "final-state_part_in_r²SCAN_eV": -0.8}], "in_r²SCAN": {"bader_charge_without_and_with_the_hole_e": [2.41, 2.46], "species'_gain_of_bader_electrons_with_the_hole": 0.55, "correction_for_the_hole's_images_already_included_eV": 2.63}}, {"line": "Br 3d5/2", "atom": "Br2", "which_is": "Br in Br2Hf, bonded to Hf, and to Hf of the surface", "atoms_like_it_with_itself": 1, "bond_lengths_ang": {"Hf": [2.72], "surface Hf": [2.93]}, "hydrogen_bonds": ["accepted from O, 2.55 Å from the H"], "height_over_the_clean_face's_outermost_heavy_atom_ang": 1.1, "binding_energy_eV": {"r²SCAN": 73.75, "HSE06": 73.78, "PBEsol": 73.78}, "shifts": [{"from": "free HfBr4's Br bonded to Hf", "eV": {"r²SCAN": -2.43, "HSE06": -2.42, "PBEsol": -2.4}, "initial-state_part_in_r²SCAN_eV": -1.35, "final-state_part_in_r²SCAN_eV": -1.08}], "in_r²SCAN": {"bader_charge_without_and_with_the_hole_e": [-0.67, 0.06], "species'_gain_of_bader_electrons_with_the_hole": 0.24, "correction_for_the_hole's_images_already_included_eV": 2.65}}, {"line": "Br 3d5/2", "atom": "Br3", "which_is": "Br in Br2Hf, bonded to Hf", "atoms_like_it_with_itself": 1, "bond_lengths_ang": {"Hf": [2.5]}, "height_over_the_clean_face's_outermost_heavy_atom_ang": 2.8, "binding_energy_eV": {"r²SCAN": 73.88, "HSE06": 73.92, "PBEsol": 73.9}, "shifts": [{"from": "free HfBr4's Br bonded to Hf", "eV": {"r²SCAN": -2.3, "HSE06": -2.28, "PBEsol": -2.28}, "initial-state_part_in_r²SCAN_eV": -1.49, "final-state_part_in_r²SCAN_eV": -0.81}], "in_r²SCAN": {"bader_charge_without_and_with_the_hole_e": [-0.62, 0.13], "species'_gain_of_bader_electrons_with_the_hole": 0.24, "correction_for_the_hole's_images_already_included_eV": 2.9}}, {"line": "Hf 4f7/2", "atom": "Hf4", "which_is": "surface Hf bonded to 6 O, and to Br of the species", "atoms_like_it_with_itself": 1, "bond_lengths_ang": {"O": [2.03, 2.07, 2.09, 2.11, 2.27, 2.27], "species Br": [2.93]}, "height_over_the_clean_face's_outermost_heavy_atom_ang": -1.8, "binding_energy_eV": {"r²SCAN": 21.42, "HSE06": 21.41, "PBEsol": 21.03}, "shifts": [{"from": "the substrate's own line", "eV": {"r²SCAN": 0.09, "HSE06": 0.1, "PBEsol": 0.06}, "initial-state_part_in_r²SCAN_eV": 0.1, "final-state_part_in_r²SCAN_eV": -0.01}], "in_r²SCAN": {"bader_charge_without_and_with_the_hole_e": [2.62, 2.74], "correction_for_the_hole's_images_already_included_eV": 2.36}}, {"line": "O 1s", "atom": "O5", "which_is": "surface O bonded to 3 Hf, and to Hf of the species", "atoms_like_it_with_itself": 1, "bond_lengths_ang": {"Hf": [2.09, 2.27, 2.74], "species Hf": [2.13]}, "height_over_the_clean_face's_outermost_heavy_atom_ang": -0.9, "binding_energy_eV": {"r²SCAN": 535.4, "HSE06": 535.43, "PBEsol": 535.51}, "shifts": [{"from": "the substrate's own line", "eV": {"r²SCAN": 0.2, "HSE06": 0.23, "PBEsol": 0.16}, "initial-state_part_in_r²SCAN_eV": 0.25, "final-state_part_in_r²SCAN_eV": -0.05}], "in_r²SCAN": {"bader_charge_without_and_with_the_hole_e": [-1.35, -0.83], "correction_for_the_hole's_images_already_included_eV": 2.45}}, {"line": "O 1s", "atom": "O6", "which_is": "surface O bonded to 2 Hf, and to Hf of the species", "atoms_like_it_with_itself": 1, "bond_lengths_ang": {"Hf": [2.1, 2.14], "species Hf": [2.02]}, "height_over_the_clean_face's_outermost_heavy_atom_ang": -0.7, "binding_energy_eV": {"r²SCAN": 535.26, "HSE06": 535.26, "PBEsol": 535.39}, "shifts": [{"from": "the substrate's own line", "eV": {"r²SCAN": 0.05, "HSE06": 0.06, "PBEsol": 0.04}, "initial-state_part_in_r²SCAN_eV": -0.06, "final-state_part_in_r²SCAN_eV": 0.11}], "in_r²SCAN": {"bader_charge_without_and_with_the_hole_e": [-1.29, -0.78], "correction_for_the_hole's_images_already_included_eV": 2.47}}, {"line": "O 1s", "atom": "O7", "which_is": "surface O bonded to Hf, and to Hf of the species", "atoms_like_it_with_itself": 1, "bond_lengths_ang": {"Hf": [2.02], "species Hf": [1.88]}, "height_over_the_clean_face's_outermost_heavy_atom_ang": 0.0, "binding_energy_eV": {"r²SCAN": 534.62, "HSE06": 534.59, "PBEsol": 534.77}, "shifts": [{"from": "the substrate's own line", "eV": {"r²SCAN": -0.58, "HSE06": -0.6, "PBEsol": -0.58}, "initial-state_part_in_r²SCAN_eV": -0.63, "final-state_part_in_r²SCAN_eV": 0.05}], "in_r²SCAN": {"bader_charge_without_and_with_the_hole_e": [-1.19, -0.72], "correction_for_the_hole's_images_already_included_eV": 2.54}}], "agreement_of_the_functionals": {"shifts_whose_sign_they_agree_on": 5, "shifts_whose_sign_they_disagree_on": 0, "other_shifts_within_0.1_eV_of_zero_in_one_or_more": 3, "their_mean_span": "0.03 eV, or 3% of the shifts' mean size"}, "clean_face's_top_atoms'_binding_energies_in_r²SCAN_eV": ["O bonded to H and Hf, 0.0 Å deep: 535.96", "Hf bonded to 7 O, 1.9 Å deep: 21.28", "Hf bonded to 7 O, 2.2 Å deep: 21.59", "O bonded to H and 2 Hf, 0.6 Å deep: 536.22", "O bonded to 3 Hf, 1.3 Å deep: 534.75", "O bonded to 3 Hf, 1.2 Å deep: 535.15", "Hf bonded to 6 O, 1.9 Å deep: 21.52", "O bonded to 4 Hf, 2.8 Å deep: 535.51", "O bonded to 3 Hf, 2.0 Å deep: 534.75", "O bonded to 3 Hf, 1.7 Å deep: 535.11", "O bonded to 3 Hf, 3.2 Å deep: 535.19"], "structure": {"about": "In Å, with z along the outward normal. The atoms with lines are numbered, and the rest of the species and the slab's nearest atoms follow.", "cell_ang": [[11.87, 0.0, 0.0], [-4.945, 11.033, 0.0], [0.0, 0.0, 24.0]], "atoms": ["Hf1 0.00 0.00 0.00", "Br2 2.65 0.22 0.57", "Br3 -0.89 -0.51 2.28", "Hf4 2.50 0.13 -2.36", "O5 0.97 -1.26 -1.42", "O6 -1.58 -0.49 -1.16", "O7 -0.11 1.80 -0.54", "Hf 0.00 2.47 -2.44", "O 2.55 -0.15 -4.37", "O 4.51 0.63 -2.33", "Hf -0.60 -1.46 -2.80", "O 2.10 2.15 -2.00", "Hf -3.24 0.31 -2.17", "O 3.47 -1.75 -2.38", "O 0.42 0.52 -3.17", "H 4.65 -1.28 0.03", "O -2.29 -0.57 -3.68", "O 0.60 -3.22 -3.26", "O -2.00 1.92 -2.50", "Hf 2.40 -3.46 -2.21", "O -1.76 -3.06 -2.29", "O -4.20 -1.60 -1.92", "O -1.07 4.30 -2.21", "Hf 5.59 -1.22 -2.42", "Hf 0.79 0.66 -5.25", "O 5.41 -1.60 -0.48"]}, "run_times": ["the ground state of a slab in VASP, in PBEsol and then r²SCAN and then HSE06, with its answer to a field (127 atoms): 2,456 s on 16 vCPUs (AMD EPYC).", "a core hole of a slab in VASP, in PBEsol and then r²SCAN and then HSE06, 7 runs (127 atoms): 1,674 to 3,278 s each on 16 vCPUs (AMD EPYC, Intel Xeon)."]}